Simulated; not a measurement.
{"formula": "Y2MoO6", "space_group": "C2/c", "property": "refractive index and optical absorption", "method": {"name": "r²SCAN by independent particles, moved to HSE06's gap, without excitons, local fields, phonons or spin–orbit coupling", "program": "dft", "known_error": "In our tests on 54 crystals with direct gaps over 1.2 eV, it missed the refractive index measured below the gap by 3% on average, while Abbe numbers were about a quarter too high, and absorption near the edge was often only half the measured."}, "notes": ["The onsets share the error of HSE06's gap. In our tests on 25 oxides of early transition metals to which it gave 2 to 4 eV, HSE06 missed the measured gap, mostly an edge of absorption, by 0.4 eV on average, and was usually too wide.", "Coordinates of k are in the reciprocal axes of the conventional cell.", "The remaining notes are on the crystal's structure and ground state.", "The gap in r²SCAN is typically 20 to 30% too narrow, by our tests."], "structure": {"cell": {"a": 16.381, "b": 11.032, "c": 5.353, "beta": 108.41}, "sites": [["Y", "4e", 0, 0.1077, 0.25], ["Y", "4e", 0, 0.6358, 0.25], ["Y", "8f", 0.1679, 0.1162, 0.8789], ["Mo", "8f", 0.1545, 0.3594, 0.4399], ["O", "8f", 0.0722, 0.2355, 0.5838], ["O", "8f", 0.08, 0.4682, 0.4872], ["O", "8f", 0.0917, 0.0187, 0.0787], ["O", "8f", 0.106, 0.2801, 0.1339], ["O", "8f", 0.2281, 0.296, 0.7408], ["O", "8f", 0.2354, 0.4482, 0.3643]], "relaxed_in": "r²SCAN", "starting_structure": "a measured one from the Crystallography Open Database"}, "values": {"refractive_index_at_long_wavelengths": 2.12, "electronic_permittivity": 4.51, "refractive_index_at_589_nm": 2.18, "refractive_index_at_589_nm_by_polarisation": {"along b": 2.13, "at 4° from c": 2.19, "nearly perpendicular to the bc plane": 2.24}, "birefringence_at_long_wavelengths": 0.097, "birefringence_at_589_nm": 0.111, "abbe_number": 25, "onset_of_direct_absorption_at_1_per_μm_eV": 4.03, "onset_above_band_gap_eV": 0.6, "onset_of_direct_absorption_at_10_per_μm_eV": 4.38, "direct_absorption_at_589_nm_per_μm": 0, "efficiency_of_an_ideal_solar_cell_0.5_μm_thick_by_direct_absorption_percent": 0.2}, "ground_state": {"method": "r²SCAN", "program": "dft", "energy_above_hull_meV_per_atom": 0, "magnetic_order": "none"}, "notes_on_the_results": {"notes": ["Every transition is moved up by 1.04 eV, which makes the least direct gap 3.44 eV, as in HSE06. That is also its band gap, to within 0.02 eV.", "The transition across r²SCAN's least direct gap, at the zone-boundary point k = (1, 0, 0), is forbidden or nearly so: its Kane energy 2|p|²/m is under 0.01 eV. The first transition at that point whose mean Kane energy is 1 eV or more lies 1.87 eV higher.", "Direct absorption that is under 1 per μm, but can still matter in a thick piece, begins at the least direct gap of 3.44 eV.", "The polarisations' onsets lie close together: their spread, from where one reaches 1 per μm to where all do, is 0.07 eV.", "Up to 10 eV, the mean ε₂, smoothed, has peaks of 3.7 at 5.5 eV and 5.9 at 8.8 eV."]}, "run_times": {"this_property": ["HSE06 single point with band energies (36 atoms, 24 k-points, bands at 1 k-point): 6.0 min on 16 vCPUs (AMD EPYC).", "r²SCAN single point with independent-particle optics, 2 runs (36 atoms, 45 k-points): 29 s (1 k-point for the optics, 110 empty bands) and 16 min (162 empty bands) on 16 vCPUs (AMD EPYC).", "Together these used 6.1 vCPU-hours."]}}